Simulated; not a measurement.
{"formula": "La2Ni2Ge", "space_group": "C2/c", "property": "plasma frequency and Fermi velocity", "method": {"name": "r²SCAN", "program": "The DFT code and BoltzTraP2 26.3.1", "known_error": "In our tests on 28 metals, its plasma frequencies missed the measured ones by 13% in the median and were mostly too high, most of all in the magnets Fe and FeSn, at 1.7 and 2.6 times the measured."}, "notes": ["BoltzTraP2 interpolated the bands from 2114 irreducible k-points. The sums over the Fermi surface are at 300 K, without spin–orbit coupling. The plasma frequency is Drude's, unscreened. All electrons are taken to have one mean free path λ, which isn't calculated. Correlations that make electrons heavier are left out."], "values": {"plasma_frequency_eV": 1.69, "rms_fermi_velocity_1e5_m_per_s": 2.43, "resistivity_times_mean_free_path_1e-16_ohm_m2": 45.7, "lowest_plasma_frequency_eV": 1.33, "highest_plasma_frequency_eV": 2.1, "resistivity_times_mean_free_path_along_best_axis_1e-16_ohm_m2": 30.9, "resistivity_times_mean_free_path_along_worst_axis_1e-16_ohm_m2": 69.7}, "structure": {"cell": {"a": 9.475, "b": 5.498, "c": 8.064, "beta": 106.05}, "sites": [["La", "8f", 0.1467, 0.1536, 0.1494], ["Ni", "8f", 0.1321, 0.3703, 0.4976], ["Ge", "4e", 0, 0.6536, 0.25]], "relaxed_in": "r²SCAN", "starting_structure": "a calculated one from the Alexandria database"}, "ground_state": {"method": "r²SCAN", "program": "dft", "energy_above_hull_meV_per_atom": 59, "magnetic_order": "none"}, "notes_on_the_results": {"notes": ["The plasma frequency is 2.10 eV at 5° from c, 1.54 at 5° from the normal to the bc plane and 1.33 along b, with a root mean square of 1.69. On their own k-mesh, these sums have 0.38 states per eV and atom at the Fermi level.", "The resistivity times λ is 30.9 × 10⁻¹⁶ Ω m² at 4° from c, 52.9 at 4° from the normal to the bc plane and 69.7 along b, with a harmonic mean of 45.7."]}, "run_times": {"this_property": ["r²SCAN single point with band energies, 8 runs (10 atoms, 245 k-points): from 13 s to 49 s (both of those: bands at 320 k-points) on 16 vCPUs, summing to 4.7 min.", "BoltzTraP2, band interpolation and Boltzmann transport, 4 runs (10 atoms, 6 bands): from 2 s (277 irreducible k-points) to 18 s (2,114 irreducible k-points) on 4 vCPUs (Intel Xeon), summing to 27 s.", "Together these used 76 vCPU-minutes."]}}